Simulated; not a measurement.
{"formula": "AgBi2Cl8", "space_group": "P-1", "property": "relaxed structure and formation energy", "method": {"name": "r²SCAN+rVV10", "program": "our DFT code", "known_error": "On layered crystals in our tests, it missed measured formation enthalpies by 0.08 eV per atom and volumes by 1.9% on average. Its competing phases and elements may have used any of our builds. Put on one zero, their energies agreed within 0.13 meV per atom in nine of ten, but about one magnetic run in fifty ended in another state."}, "notes": ["The values with spin–orbit coupling rest on a further run, with no atom moved and the spins started along c. All the others leave it out. In our tests on four compounds of Pb, formation energies lay 0.12 eV per atom below measured enthalpies on average without the coupling, and 0.03 below with it.", "The hull is built from a list of measured and predicted phases of these elements, in the same method. Most of those were relaxed by a learned potential and then loosely by DFT, which in a few left the potential's cell as it was.", "In our tests the cohesive energies of 22 transition metals missed by 0.4 eV per atom on average, and a compound carries its elements' errors in proportion.", "Without spin–orbit coupling, which lowers free atoms of Tl, Pb, Bi and Po, the cohesive energy is too high.", "A label such as Cl1 counts that element's sites, in the structure's order.", "The formation energy is relative to fcc Ag, rhombohedral Bi and Cl₂ molecules.", "Its gap is called direct or indirect in the zone of the magnetic cell, which is twice as large as the crystal's primitive cell and folds its bands.", "Without a U, the gap in r²SCAN+rVV10 of a compound with moments on an open d shell can be several times too narrow.", "r²SCAN+rVV10 can choose the wrong magnetic order, or give one to a crystal that really has none."], "caution": "Some of these results are doubtful; see the notes after them.", "structure": {"cell": {"a": 6.954, "b": 7.314, "c": 10.954, "alpha": 53.19, "beta": 50.09, "gamma": 56.97}, "sites": [["Ag", "1a", 0, 0, 0], ["Bi", "2i", 0.1248, 0.0025, 0.6231], ["Cl", "2i", 0.1075, 0.2644, 0.3037], ["Cl", "2i", 0.2756, 0.8034, 0.1343], ["Cl", "2i", 0.2135, 0.6921, 0.8909], ["Cl", "2i", 0.408, 0.2547, 0.5456]], "relaxed_in": "r²SCAN+rVV10", "before_relaxation": {"source": "a calculated one from the Alexandria database", "space_group": "P-1", "cell": {"a": 7.189, "b": 7.659, "c": 10.259, "alpha": 68.61, "beta": 71.52, "gamma": 63.02}, "sites": [["Ag", "1a", 0, 0, 0], ["Bi", "2i", 0.2016, 0.0037, 0.6029], ["Cl", "2i", 0.0066, 0.2363, 0.3684], ["Cl", "2i", 0.1181, 0.7683, 0.2252], ["Cl", "2i", 0.3151, 0.7852, 0.8625], ["Cl", "2i", 0.4285, 0.2446, 0.5328]]}}, "values": {"formation_energy_eV_per_atom": -0.994, "energy_above_hull_meV_per_atom": 58, "cohesive_energy_eV_per_atom": 2.7, "band_gap_eV": 0.7, "gap_is_direct": false, "least_direct_gap_eV": 0.71, "density_g_per_cm3": 4.07, "volume_Å3_per_atom": 30.02, "magnetic_order": "antiferromagnetic", "kind_of_order_is_decided_in_this_method": true, "net_moment_μB_per_formula_unit": 0.0, "formation_energy_with_spin_orbit_eV_per_atom": -0.916, "band_gap_with_spin_orbit_eV": 0.69, "dimensions_of_bonding": 2, "is_polar": false, "nearest_neighbours_Å": {"Ag–Cl": 2.45, "Bi–Cl": 2.64}, "neighbours": {"Ag": "4 Cl at 2.45 Å [AgCl₄ square]", "Bi": "6 Cl at 2.64 to 2.86 Å [BiCl₆ octahedron, angles 78 to 113°]", "Cl1": "2 Bi at 2.64 and 2.86 Å (95° apart)", "Cl2": "1 Ag at 2.45 Å and 1 Bi at 2.75 Å (Ag–Cl–Bi 88°)", "Cl3": "1 Ag at 2.45 Å and 1 Bi at 2.64 Å (Ag–Cl–Bi 91°)", "Cl4": "2 Bi at 2.70 and 2.82 Å (94° apart)"}, "shortest_distances_of_other_pairs_Å": {"Ag–Bi": 3.62}, "lowest_mixture_of_other_formulas": [{"formula": "BiCl3", "space_group": "Cmc2_1", "share_of_atoms": 0.727, "formation_energy_eV_per_atom": -1.23, "structure_is_from": "our own calculations"}, {"formula": "Ag3Cl5", "space_group": "C2/m", "share_of_atoms": 0.242, "formation_energy_eV_per_atom": -0.621, "structure_is_by_analogy": true}, {"formula": "Cl2", "space_group": "Cmce", "share_of_atoms": 0.03, "formation_energy_eV_per_atom": -0.207, "structure_is_from": "the Materials Project"}], "energy_above_that_mixture_meV_per_atom": 58}, "repeats": [{"of": "relaxation and ground state", "report": ["VASP relaxed AgBi₂Cl₈ again in r²SCAN+rVV10, from our DFT code's structure but with its own starting spins, with VASP's own PAW files and energies of the elements. Our DFT code's values are in brackets.", "It has space group P-1, with a = 6.952 Å (6.954 Å), b = 7.310 Å (7.314 Å), c = 10.952 Å (10.954 Å), α = 53.21° (53.19°), β = 50.09° (50.09°), γ = 56.97° (56.97°), and no atom shifted by more than 0.005 Å within the cell.", "Formation energy: −0.988 eV per atom (−0.994).", "Volume: 30.00 Å³ per atom (30.02).", "Gap: 0.71 eV (0.70).", "Net moment: 0.00 μB per formula unit (0.00).", "Largest site moment: 0.36 μB (0.36).", "Magnetism: antiferromagnetic, with no net moment. Spins are opposed in all of the Ag–Ag pairs at 6.81 Å and in none at 6.95 Å. The spins form alternating (010) layers, 5.7 Å apart. The moments within atomic spheres, whose radii are about 0.4 of each atom's shortest bond and so grow with it, are Ag ±0.36, Cl2 ±0.12, Cl3 ±0.12 μB. With these spins parallel, the net moment is 1.00 μB per formula unit, which counts the spin outside the spheres too.", "This is the lowest state found from 18 collinear starts. On one structure close to the final one, rougher runs with fewer k-points give the states these energies in meV per Ag, by the share of Ag–Ag pairs that are opposed: this order (all at 6.81 Å, none at 6.95 Å and none at 8.40 Å), −24; all at 6.81 Å, all at 6.95 Å and none at 8.40 Å, −24; none at 6.81 Å, none at 6.95 Å and all at 8.40 Å, −0.1; parallel, 0. With each relaxed and with the full k-points, this state lies 12.5 meV per Ag below parallel spins. The list leaves out further states, from +0.3 up."], "run_times": {"this_calculation": ["The learned potential PET-OMat, finite-difference Hessian to precondition DFT's relaxation, 7 runs: from 10 s (22 atoms) to 17 s (11 atoms) on 4 vCPUs, summing to 95 s."]}}], "notes_on_the_results": {"notes": ["DFT reaches this structure both by itself and after a learned potential has taken the relaxation's first steps. No distortion of lower symmetry was looked for, except any that an order of spins or orbitals brings, so the crystal may be unstable against one.", "The crystal's relaxation moved far from the starting structure.", "Through its 4 Cl, Ag shares edges with 2 Bi. Through its 6 Cl, Bi shares edges with 1 Ag and 2 Bi.", "The strongest bonds, judged by their lengths, form layers, and the shortest contact between those is Cl–Cl at 3.43 Å.", "Another structure of this formula, one from Alexandria in space group P-1 too, lies 1 meV per atom above the crystal, which counts as a tie, and its volume is about 2% larger.", "Spin–orbit coupling changes the gap by at most a third, and on average narrows the direct gaps by under a third of the least one, so the bands are taken not to be inverted by it."]}, "run_times": {"relaxation_and_ground_state": ["The learned potential PET-MAD, first guess at the structure, which DFT may not use (11 atoms): 9 s on 4 vCPUs (AMD EPYC).", "Our DFT code, r²SCAN+rVV10 single point, 32 runs: from 4 s (11 atoms, 60 k-points, spin-polarised, light settings) to 60 s (11 atoms, 144 k-points, spin-polarised) on 16 vCPUs, summing to 7.8 min.", "Our DFT code, r²SCAN+rVV10 relaxation, 11 runs (spin-polarised): from 10 s (11 atoms, 120 k-points, 2 steps) to 2.1 min (22 atoms, 40 k-points, 11 steps) on 16 vCPUs, summing to 6.7 min.", "Our DFT code, r²SCAN+rVV10 single point with band energies, 3 runs (22 atoms, spin-polarised): from 26 s (60 k-points, bands at 130 k-points) to 52 s (60 k-points, bands at 53 k-points) on 16 vCPUs, summing to 1.8 min.", "Our DFT code, r²SCAN+rVV10+SOC single point with band energies, 2 runs (22 atoms, 24 k-points): 42 s (bands at 15 k-points) and 61 s (with a search for the band edges over many further k-points) on 16 vCPUs.", "Together these used 4.8 vCPU-hours."]}}